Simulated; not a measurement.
{"formula": "Y2Cr2O7", "space_group": "I4_1/a", "property": "refractive index and optical absorption", "method": {"name": "r²SCAN+U by independent particles, moved to HSE06's gap, without excitons, local fields, phonons or spin–orbit coupling", "program": "dft", "known_error": "We have no test on magnets, and in our tests on 54 other crystals with direct gaps over 1.2 eV, it missed the refractive index measured below the gap by 3% on average."}, "notes": ["HSE06 can hold up moments and open a false gap in a compound that is really a metal, as many with one d electron or a mixed valence are.", "The onsets share the error of HSE06's gap. In our tests on 44 magnetic insulators of 3d metals, HSE06 missed the measured gap, mostly an edge of absorption, by 0.7 eV on average, and was usually too wide.", "Coordinates of k are in the reciprocal axes of the conventional cell.", "The remaining notes are on the crystal's structure and ground state.", "r²SCAN+U can choose the wrong magnetic order, or give one to a crystal that really has none."], "caution": "Some of these results are doubtful; see the notes after them.", "values": {"refractive_index_at_long_wavelengths": 2.46, "electronic_permittivity": 6.06, "refractive_index_at_589_nm": 2.89, "refractive_index_at_589_nm_by_polarisation": {"across c": 2.9, "along c": 2.88}, "birefringence_at_long_wavelengths": 0.002, "birefringence_at_589_nm": 0.015, "abbe_number": null, "onset_of_direct_absorption_at_1_per_μm_eV": 2.27, "onset_above_band_gap_eV": 0.27, "onset_of_direct_absorption_at_10_per_μm_eV": 2.35, "direct_absorption_at_589_nm_per_μm": 0, "efficiency_of_an_ideal_solar_cell_0.5_μm_thick_by_direct_absorption_percent": 14.6}, "structure": {"origin_choice": 2, "cell": {"a": 7.036, "c": 9.936}, "sites": [["Y", "8c", 0, 0, 0], ["Cr", "8d", 0, 0, 0.5], ["O", "4a", 0, 0.25, 0.125], ["O", "8e", 0, 0.25, 0.422], ["O", "16f", 0.2021, 0.0471, 0.6306]], "relaxed_in": "r²SCAN+U (U = 1 eV on Cr)", "starting_structure": "a calculated one from the Alexandria database"}, "ground_state": {"method": "r²SCAN+U", "program": "dft", "energy_above_hull_meV_per_atom": 38, "magnetic_order": "ferromagnetic"}, "notes_on_the_results": {"notes": ["Every transition is moved up by 1.64 eV, which makes the least direct gap 2.26 eV, as in HSE06. The band gap in HSE06 is 1.99 eV, and without phonons nothing is absorbed between the two.", "The transition across r²SCAN+U's least direct gap, at a point near k = (0.18, 0.63, 0), is weak: its Kane energy 2|p|²/m is 0.02 eV, as a mean over polarisations (0.03 across c and 0.00 along c). No transition at that point up to 3.0 eV higher has a mean Kane energy of 1 eV. But absorption is strong just above that gap, so the transition across the least direct gap doesn't describe the edge.", "The polarisations' onsets lie close together: their spread, from where one reaches 1 per μm to where all do, is 0.03 eV.", "Up to 9 eV, the mean ε₂, smoothed by 0.1 eV, has peaks of 7.9 at 2.7 eV, 5.8 at 5.5 eV and 5.2 at 7.8 eV.", "The mean index rises by 0.6767 from 656 to 486 nm, for an Abbe number of 2.8, which doesn't count, since the crystal absorbs at or near those wavelengths.", "Sunlight (AM1.5G) offers 14.7 mA/cm² above the band gap of 1.99 eV, of which a film 500 nm thick on a mirror, with no reflection at its front, absorbs 9.4 by direct transitions. With only the radiative loss of a perfect absorber with that gap, a film's efficiency would be 14.6%. That is as uncertain as the absorption near the edge.", "The shift exceeds the gap that it corrects, so the strength of the absorption near the edge is uncertain. Where that absorption is strong, the index is uncertain too, even at long wavelengths. In a magnet one shift for all transitions is crude, and those within an ion's own shell, which colour many such crystals, are missing.", "The remaining notes are on the crystal's structure and ground state.", "Learned potentials relaxed some other structures of this formula and put them higher, and DFT didn't calculate them, so one may still be lower.", "In our tests on oxides of tetravalent or pentavalent Cr, so narrow a gap in r²SCAN with a U was typically a quarter of HSE06's. So it may be several times too narrow, though the only one that we could set against measurement was too wide."]}, "run_times": {"this_property": ["HSE06 single point with band energies (22 atoms, 3×3×3 k-mesh, bands at 7 k-points, spin-polarised): 52 s on 16 vCPUs (AMD EPYC).", "r²SCAN+U single point with independent-particle optics (22 atoms, 6×6×6 k-mesh, 194 bands, k·p interpolation between the k-points, spin-polarised): 68 s on 16 vCPUs (AMD EPYC).", "r²SCAN+U single point with independent-particle optics (22 atoms, 6×6×6 k-mesh, 1 k-point for the optics, 68 empty bands, spin-polarised): 35 s on 16 vCPUs (AMD EPYC).", "Together these used 41 vCPU-minutes."]}}